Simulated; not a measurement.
{"formula": "Cu3InS4", "space_group": "I-42m", "property": "electric field gradients and quadrupole couplings", "method": {"name": "r²SCAN", "program": "dft", "known_error": "In our tests on 74 crystals, 83 quadrupole couplings of various elements lay typically 10% from the measured ones, and within 25% four times in five, though small ones can be far off."}, "notes": ["Spin–orbit coupling is left out, which can move the gradients at and beside In. In our tests it moved some heavy elements' by next to nothing, and Bi's in Bi₂Se₃ by over half."], "caution": "Some of these results are doubtful; see the notes after them.", "structure": {"cell": {"a": 5.351, "c": 10.693}, "sites": [["Cu", "2a", 0, 0, 0], ["Cu", "4d", 0, 0.5, 0.25], ["In", "2b", 0, 0, 0.5], ["S", "8i", 0.2322, 0.2322, 0.1333]], "relaxed_in": "r²SCAN", "starting_structure": "a guess, made by putting other elements into another crystal's structure, and relaxing or resizing it with learned potentials"}, "values": {"sites": null}, "ground_state": {"method": "r²SCAN", "program": "dft", "energy_above_hull_meV_per_atom": 3, "magnetic_order": "none"}, "notes_on_the_results": {"notes": ["The gradients are for atoms at rest. Vzz is the tensor's principal value of largest size, in 10²¹ V/m², and η its asymmetry. C_Q is the size of eQVzz/h, for ⁶³Cu, which has spin 3/2 and Q = −220 mb (Stone, IAEA, INDC(NDS)-0833, 2021). A site's number counts its element's sites in the structure's order. None is given as a value, since a gradient at Cu didn't settle.", "The gradient at Cu1 didn't settle, since its Vzz of about +0.11 changes by 0.05 on a coarser mesh of k-points.", "The gradient at Cu2 didn't settle, since its Vzz of about −0.20 changes by 0.08 on a coarser mesh of k-points.", "Vzz at other sites: In +0.14, S +3.84.", "At another element's site that isn't called unsure, a coarser mesh of k-points may change the gradient by up to a quarter, or by 0.04 × 10²¹ V/m² where it is small.", "The remaining notes are on the crystal's structure and ground state.", "Learned potentials relaxed some other structures of this formula and put them higher, and DFT didn't calculate them, so one may still be lower."]}, "run_times": {"this_property": ["r²SCAN single point with electric field gradients (8 atoms, 15×15×15 k-mesh): 19 s on 16 vCPUs (AMD EPYC).", "r²SCAN single point with electric field gradients (8 atoms, 1,152 k-points): 32 s on 4 vCPUs (AMD EPYC).", "Together these used 7.2 vCPU-minutes."]}}